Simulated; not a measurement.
{"material": "amorphous Zr₇₄Al₁₈Si₈ oxide", "family": "amorphous high-κ oxides", "design": {"base": "Zr", "second": "Al", "second_percent": 18, "third": "Si", "third_percent": 8, "fourth": null, "fourth_percent": 0, "nitrogen": 0}, "nominal_atomic_percent": {"Al": 6.19, "O": 65.64, "Si": 2.75, "Zr": 25.43}, "method": "One cell of this glass, which learned potentials quenched from the melt and DFT then relaxed. One cell's values scatter about the glass's. Springs kept the hot anions from pairing. So fast a quench leaves more disorder than a real glass has, and the composition may really crystallise or unmix. VASP then calculated the cells in r²SCAN+rVV10 at one k-point, without spin. A cell counts as relaxed if no force is over 0.15 eV/Å. A learned potential proposes how the ions follow a strain or a field, and directions in which it slides are pinned. That can leave one cell's modulus a fifth too high. The moduli are Voigt's averages, an upper bound. Neighbours are counted within 1.32 times the cation's usual distance to its three nearest anions, and their means are over the cations. The mean bond length averages each kind of bond's median. The formation energy is from the elements' crystals and molecules, whose runs had their own cutoff and k-meshes, with no correction. The electrons' responses are plain r²SCAN's. The spectrum is of independent electrons on a finer mesh, with the empty bands raised by HSE06's shift. Tauc's line is fitted where α is 30,000 to 200,000 per cm, and no gap is given where it ends well below the cells' lowest transitions. The index is at 633 nm, from ε∞ in a finite field, with that spectrum's dispersion.", "check_against_measurements": {"summary": "Against measurements on dense films and bulk glasses of oxides and oxynitrides, this method's mean error, and its root-mean-square error in a change, were: density 1% low and 5% (45 cases); Young's modulus 18% low and 21% (29 cases); index 1% high and 3% (34 cases); dielectric constant κ 3% low and 37% (76 cases); Tauc gap 13% low and 23% (31 cases, and 1 with no value). Over amorphous materials of all sorts, they were 1% high and 2% for 50 bond lengths, and 1% high and 13% for 53 coordination numbers. No formation energy or thermal conductivity was compared.", "properties": {"density": {"bar": "met", "least_change_taken_as_resolved": "12%"}, "Young's modulus": {"bar": "missed, with an error in a change of 21% (23% among films), against a bar of 11% and 64% for predicting no change", "least_change_taken_as_resolved": "26%"}, "refractive index": {"bar": "missed, with an error in a change of 4.1% among films, against a bar of 3.5% and 19% for predicting no change", "least_change_taken_as_resolved": "7%"}, "dielectric constant κ": {"bar": "missed, with an error in a change of 37% (45% among films), against a bar of 15% and 90% for predicting no change", "least_change_taken_as_resolved": "57%"}, "Tauc gap": {"bar": "missed, with an error in a change of 23%, against a bar of 9% and 39% for predicting no change", "least_change_taken_as_resolved": "26%"}, "mean bond length": {"bar": "missed, with an error in a change of 2.7% among films, against a bar of 2% and 22% for predicting no change", "least_change_taken_as_resolved": "4%"}, "mean coordination number": {"bar": "missed, with an error in a change of 13% (15% among films), against a bar of 10% and 69% for predicting no change", "least_change_taken_as_resolved": "17%"}}}, "known_limit": "In the comparison with measurements, five of nine films with much La or Zr had a calculated κ of 1.6 to 1.8 times the measured one, though two of LaLuO₃ had a third too little. So a rise in κ that comes from adding either may not be real.", "atoms_in_the_cell": {"Al": 6, "O": 65, "Si": 3, "Zr": 25}, "density_g_per_cm3": 5.14, "youngs_modulus_gpa": 168.783, "mean_coordination": 6.324, "mean_bond_length_angstrom": 2.087, "formation_energy_ev_per_atom": -3.554, "static_dielectric_constant": 22.719, "refractive_index": 2.107, "tauc_gap_ev": 5.199, "bulk_modulus_gpa": 141.088, "shear_modulus_gpa": 64.885, "electronic_dielectric_constant": 4.303, "hse06_gap_between_levels_at_gamma_ev": 5.016, "failures": [], "structure_from_the_learned_potential": {"cubic_cell_side_angstrom": 10.497, "positions_angstrom": {"Al": [[1.538, 5.596, 1.439], [9.249, 8.374, 9.832], [1.319, 0.743, 3.066], [1.643, 3.827, 9.596], [8.939, 10.211, 2.465], [4.587, 8.909, 9.458]], "O": [[5.815, 2.212, 0.85], [10.228, 0.988, 2.395], [2.261, 5.462, 3.267], [7.751, 4.897, 8.91], [5.898, 8.809, 8.2], [0.921, 7.569, 4.788], [5.166, 10.176, 0.218], [8.689, 10.007, 9.207], [3.379, 1.553, 1.148], [6.041, 7.187, 4.774], [7.95, 3.806, 6.22], [9.441, 5.662, 7.157], [3.754, 4.691, 5.576], [5.371, 7.588, 0.242], [0.955, 7.371, 1.798], [3.848, 7.655, 2.612], [2.581, 2.341, 8.98], [8.135, 1.332, 6.762], [7.833, 0.653, 1.413], [9.653, 9.407, 0.875], [8.01, 6.462, 3.166], [2.035, 3.78, 0.913], [3.097, 6.043, 0.571], [5.763, 2.261, 6.133], [1.291, 10.49, 4.636], [6.737, 6.257, 6.943], [4.132, 3.668, 2.648], [2.747, 4.819, 8.575], [0.017, 3.63, 8.816], [8.264, 0.296, 4.162], [6.859, 8.939, 2.492], [3.634, 9.429, 5.903], [7.534, 4.766, 1.029], [3.829, 7.564, 8.216], [8.846, 7.185, 5.274], [3.581, 10.348, 8.822], [0.82, 0.396, 9.94], [9.419, 8.774, 3.375], [6.178, 1.002, 8.568], [0.768, 5.474, 10.207], [8.297, 2.415, 9.424], [8.642, 6.944, 0.229], [5.452, 5.703, 2.004], [5.053, 3.27, 8.602], [3.07, 8.4, 0.053], [6.086, 4.513, 4.19], [0.302, 1.604, 7.202], [3.181, 1.536, 6.499], [9.817, 2.949, 0.94], [0.745, 9.561, 7.041], [8.12, 3.295, 3.235], [5.944, 1.678, 3.586], [8.801, 9.367, 6.261], [10.298, 5.118, 2.027], [8.543, 7.644, 8.265], [6.183, 9.725, 5.777], [2.007, 9.83, 2.321], [1.799, 2.439, 3.096], [1.402, 6.648, 7.131], [4.249, 10.271, 3.544], [1.52, 3.895, 6.407], [0.508, 8.068, 9.388], [10.338, 4.965, 4.586], [3.466, 7.084, 5.105], [9.842, 2.338, 4.927]], "Si": [[3.956, 7.317, 1.028], [8.044, 6.116, 7.906], [2.921, 2.871, 1.941]], "Zr": [[7.514, 5.557, 5.1], [1.184, 9.159, 0.648], [7.499, 2.146, 4.865], [10.106, 6.836, 3.325], [10.125, 3.558, 6.784], [1.814, 5.609, 5.325], [4.491, 1.526, 9.826], [9.287, 4.608, 10.406], [5.826, 0.267, 1.98], [10.086, 0.397, 5.75], [7.606, 8.687, 4.469], [9.322, 1.107, 0.042], [6.947, 2.836, 7.993], [4.951, 7.954, 6.506], [2.739, 8.824, 4.113], [7.042, 6.854, 1.419], [2.173, 6.712, 9.026], [7.374, 10.093, 7.723], [10.239, 7.77, 6.766], [6.261, 3.664, 2.167], [4.657, 0.684, 5.319], [4.36, 5.682, 3.726], [3.546, 3.441, 7.16], [1.825, 0.524, 8.094], [10.122, 3.294, 3.003]]}}, "structure_relaxed_by_dft": {"cubic_cell_side_angstrom": 10.484, "positions_angstrom": {"Al": [[1.542, 5.593, 1.442], [9.241, 8.373, 9.824], [1.329, 0.747, 3.07], [1.643, 3.813, 9.586], [8.932, 10.206, 2.465], [4.579, 8.891, 9.445]], "O": [[5.806, 2.208, 0.839], [10.225, 0.988, 2.403], [2.24, 5.461, 3.255], [7.724, 4.896, 8.914], [5.884, 8.792, 8.189], [0.921, 7.569, 4.787], [5.165, 10.156, 0.211], [8.679, 9.997, 9.196], [3.378, 1.543, 1.151], [6.024, 7.154, 4.754], [7.948, 3.806, 6.22], [9.425, 5.663, 7.176], [3.754, 4.682, 5.558], [5.367, 7.577, 0.236], [0.964, 7.371, 1.791], [3.846, 7.64, 2.622], [2.579, 2.335, 8.962], [8.122, 1.32, 6.737], [7.826, 0.661, 1.413], [9.643, 9.401, 0.876], [8.008, 6.475, 3.158], [2.03, 3.773, 0.909], [3.101, 6.025, 0.574], [5.755, 2.26, 6.12], [1.287, 10.479, 4.637], [6.722, 6.244, 6.926], [4.127, 3.676, 2.639], [2.748, 4.805, 8.562], [0.017, 3.621, 8.814], [8.247, 0.296, 4.15], [6.845, 8.923, 2.481], [3.623, 9.413, 5.904], [7.527, 4.768, 1.037], [3.828, 7.54, 8.207], [8.837, 7.17, 5.271], [3.571, 10.324, 8.811], [0.823, 0.403, 9.928], [9.412, 8.77, 3.371], [6.16, 0.993, 8.541], [0.773, 5.472, 10.191], [8.28, 2.395, 9.396], [8.655, 6.935, 0.234], [5.449, 5.702, 1.998], [5.044, 3.265, 8.588], [3.068, 8.387, 0.061], [6.081, 4.493, 4.188], [0.295, 1.602, 7.187], [3.17, 1.525, 6.491], [9.798, 2.951, 0.944], [0.735, 9.55, 7.039], [8.113, 3.325, 3.241], [5.937, 1.689, 3.569], [8.789, 9.343, 6.246], [10.287, 5.12, 2.021], [8.511, 7.649, 8.265], [6.178, 9.685, 5.77], [2.014, 9.819, 2.33], [1.8, 2.442, 3.099], [1.397, 6.632, 7.124], [4.248, 10.26, 3.544], [1.524, 3.888, 6.394], [0.51, 8.063, 9.376], [10.312, 4.967, 4.589], [3.449, 7.069, 5.111], [9.828, 2.339, 4.914]], "Si": [[3.957, 7.301, 1.037], [8.015, 6.115, 7.908], [2.918, 2.869, 1.94]], "Zr": [[7.52, 5.541, 5.075], [1.196, 9.17, 0.645], [7.485, 2.152, 4.853], [10.101, 6.832, 3.31], [10.116, 3.552, 6.781], [1.814, 5.603, 5.311], [4.487, 1.522, 9.804], [9.278, 4.618, 10.4], [5.814, 0.267, 1.975], [10.056, 0.397, 5.738], [7.593, 8.662, 4.451], [9.319, 1.113, 0.035], [6.937, 2.835, 7.977], [4.945, 7.926, 6.5], [2.719, 8.811, 4.118], [7.032, 6.848, 1.403], [2.164, 6.697, 9.016], [7.364, 10.067, 7.711], [10.222, 7.755, 6.758], [6.248, 3.654, 2.162], [4.654, 0.675, 5.319], [4.366, 5.678, 3.737], [3.539, 3.438, 7.145], [1.826, 0.519, 8.062], [10.114, 3.293, 3.006]]}}, "run_times": ["melt and quench on the learned potential PET-MAD-S 1.6 (with VASP's single points, to correct its pressure), 6 runs (99 atoms): 6,350 to 8,749 s each on 4 vCPUs (AMD EPYC).", "r²SCAN+rVV10 relaxation in VASP, 6 runs (99 atoms): 338 to 630 s each on 16 vCPUs (AMD EPYC, Intel Xeon).", "r²SCAN response to a field in VASP, 4 runs (99 atoms): 856 to 2,038 s each on 16 vCPUs (AMD EPYC, Intel Xeon).", "r²SCAN+rVV10 force constants in VASP, 4 runs (99 atoms): 394 to 932 s each on 16 vCPUs (AMD EPYC, Intel Xeon).", "r²SCAN+rVV10 elastic constants in VASP, 5 runs (99 atoms): 707 to 1,037 s each on 16 vCPUs (AMD EPYC, Intel Xeon).", "HSE06 levels in VASP, 4 runs (99 atoms): 214 to 314 s each on 16 vCPUs (AMD EPYC, Intel Xeon).", "r²SCAN optical spectrum in VASP, 4 runs (99 atoms): 709 to 867 s each on 16 vCPUs (AMD EPYC).", "r²SCAN+rVV10 elastic constants in VASP, with no result: 972 s on 16 vCPUs (AMD EPYC)."]}